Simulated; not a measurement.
{"formula": "V2SbO6", "space_group": "P4_2nm", "property": "band gap and magnetic moments under pressure", "method": {"name": "r²SCAN+U (U = 1 eV on V), from cells of slightly less and more volume with the shape and atoms relaxed, at 0 K", "program": "dft", "known_error": "In our tests of r²SCAN on nine mostly stiff crystals without moments, the gap's dE/d ln V was on average 1.0 eV from the measured one and its dE/dP 7 meV per GPa, though a soft crystal's error per GPa can be many times that, and those tests say nothing of a magnet's slopes."}, "notes": ["The slopes leave out spin–orbit coupling, which can change them.", "The remaining notes are on the crystal's structure and ground state.", "In our tests on oxides, the gap in r²SCAN with a U missed measured ones by 0.5 eV on average, and was about as often too wide as too narrow.", "r²SCAN+U can choose the wrong magnetic order, or give one to a crystal that really has none.", "With a U, an order of the d orbitals can distort a crystal far more than it really does."], "caution": "Some of these results are doubtful; see the notes after them.", "structure": {"cell": {"a": 4.559, "c": 9.171}, "sites": [["V", "2a", 0, 0, 0], ["V", "2a", 0, 0, 0.3318], ["Sb", "2a", 0, 0, 0.6657], ["O", "4c", 0.1946, 0.1946, 0.1622], ["O", "4c", 0.1945, 0.1945, 0.8346], ["O", "4c", 0.2034, 0.2034, 0.5006]], "relaxed_in": "r²SCAN+U (U = 1 eV on V)", "starting_structure": "a guess, made by putting other elements into another crystal's structure, and relaxing or resizing it with learned potentials"}, "values": {"gap_slope_with_pressure_meV_per_GPa": -7.5, "gap_slope_with_log_volume_eV": 1.74, "least_direct_gap_slope_with_log_volume_eV": 1.94, "log_moment_slope_with_log_volume": 0.27, "hydrostatic_bulk_modulus_GPa": 232}, "ground_state": {"method": "r²SCAN+U", "program": "dft", "energy_above_hull_meV_per_atom": 0, "band_gap_eV": 0.36, "band_gap_with_spin_orbit_eV": 0.35, "magnetic_order": "antiferromagnetic", "kind_of_order_is_decided_in_this_method": false}, "notes_on_the_results": {"notes": ["With 1% less and more volume (steps of 0.01 in ln V), and the shape and atoms relaxed, in the same magnetic order, the pressure changes by +2.38 and −2.27 GPa, which is a bulk modulus of 232 GPa. Each 1% of volume changes a by 0.38% and c by 0.24%.", "The r²SCAN+U gap changes by −17 meV when squeezed and by +17 meV when stretched, so dE/d ln V is 1.74 eV and dE/dP is −7.5 meV per GPa.", "The least direct gap changes by −20 meV when squeezed and by +19 meV when stretched, so its dE/d ln V is 1.94 eV and its dE/dP is −8.3 meV per GPa.", "The integral of the spin density's size, which is 0.37 μB per atom, changes by −0.27% when squeezed and by +0.28% when stretched, so d ln m/d ln V is 0.27.", "Its elastic constants didn't settle whether the structure is mechanically stable, and these results are for it with its symmetry kept.", "The remaining notes are on the crystal's structure and ground state.", "The crystal's structure is within 0.1 Å of space group P4_2/mnm.", "The crystal's relaxation began in space group P4_2/mnm with 18 atoms in the primitive cell, and didn't keep that symmetry.", "The magnetic order is undecided, since the lowest states are too close to rank with confidence.", "The gap depends on the order: in r²SCAN+U and on the same k-points, another state, with a net moment of 3.0 μB per formula unit, has a gap that is 0.10 eV narrower."]}, "run_times": {"this_property": ["r²SCAN+U relaxation in a fixed cell, 5 runs (18 atoms, 192 k-points, spin-polarised): from 32 s (1 step) to 76 s (5 steps) on 16 vCPUs (Intel Xeon), summing to 4.5 min.", "r²SCAN+U single point with band energies, 3 runs (18 atoms, 192 k-points, bands at 43 k-points, spin-polarised): 25 to 35 s each on 16 vCPUs (Intel Xeon), summing to 92 s.", "Together these used 97 vCPU-minutes."]}}